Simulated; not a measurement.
{"title": "Cl* + H* → HCl(g), at neighbouring atoms of two dimers in one row (Si–Cl and Ge–H) on Si₀.₇₅Ge₀.₂₅(001)-2×1, strained to the lattice of Si (−1.0%)", "sort": "recombinative desorption", "process": "epitaxy on Si₀.₇₅Ge₀.₂₅ from the vapour, or its doping, pretreatment or contamination", "equation": "Cl* + H* → HCl(g)", "surface": "Si₀.₇₅Ge₀.₂₅(001)-2×1, strained to the lattice of Si (−1.0%): rows of dimers, eight to a cell. It is clean but for the reacting site. The site is neighbouring atoms of two dimers in one row (Si and Ge), of which the first bears Cl and the second H. In the equation, * marks a group on the surface.", "series": [{"series": "recombinative desorption, as the crystal changes (reaction: Cl* + H* → HCl(g); face: (001)-2×1; cover of the other sites: none; strain: that of growth on Si; at neighbouring atoms of two dimers in one row (Si–Cl and Ge–H))", "what_changes": "the crystal", "here": "Si₀.₇₅Ge₀.₂₅"}, {"series": "recombinative desorption, as the site's atoms change (reaction: Cl* + H* → HCl(g); crystal: Si₀.₇₅Ge₀.₂₅; face: (001)-2×1; cover of the other sites: none; site: neighbouring atoms of two dimers in one row; strain: that of growth on Si)", "what_changes": "the site's atoms", "here": "at neighbouring atoms of two dimers in one row (Si–Cl and Ge–H)"}, {"series": "recombinative desorption, as the reaction changes (crystal: Si₀.₇₅Ge₀.₂₅; face: (001)-2×1; cover of the other sites: none; site: neighbouring atoms of two dimers in one row; site's atoms: Si and Ge; strain: that of growth on Si)", "what_changes": "the reaction", "here": "Cl* + H* → HCl(g), at neighbouring atoms of two dimers in one row (Si–Cl and Ge–H)"}, {"series": "recombinative desorption, as the site changes (reaction: Cl* + H* → HCl(g); crystal: Si₀.₇₅Ge₀.₂₅; face: (001)-2×1; cover of the other sites: none; site's atoms: Si and Ge; strain: that of growth on Si)", "what_changes": "the site", "here": "at neighbouring atoms of two dimers in one row (Si–Cl and Ge–H)"}, {"series": "recombinative desorption, as the cover of the other sites changes (reaction: Cl* + H* → HCl(g); crystal: Si₀.₇₅Ge₀.₂₅; face: (001)-2×1; strain: that of growth on Si; at neighbouring atoms of two dimers in one row (Si–Cl and Ge–H))", "what_changes": "the cover of the other sites", "here": "none"}], "method": {"slab": "The slab has 7 atomic layers, and was built, before its strain, at the weighted mean of the r²SCAN+rVV10 lattice constants of Si and Ge. Its atoms are in one fixed random arrangement, apart from the site's, and other arrangements would give other values. Its lowest two layers are held, as is the underside's ending of H. The top's reconstruction and cover were chosen, and weren't tested against others. For this record DFT relaxed all but the 64 held atoms of the slab's 146 (Ge₂₉Si₈₃H₃₃Cl), in a periodic cell of 15.37 by 15.37 Å at 90° (2.36 nm²) that is 25 Å high.", "dft": "Plane-wave PAW DFT in our DFT code, with a cutoff of 510 eV (around which the plane waves fade out), the single k-point (0.25, 0.25), Gaussian smearing of 0.02 eV and a dipole correction. Each gas is one molecule in a box, at the same cutoff. Structures were converged on r²SCAN+rVV10's own forces, to 0.03 eV/Å unless a doubt says otherwise, by our optimiser, in which a learned potential only chooses the next point. Each energy is then a single point with a search for lower electronic states, magnetic ones included. The values in HSE06-D3(BJ), rev-vdW-DF2 and RPBE are such single points on r²SCAN+rVV10's structures, and not those methods' own minima or saddles. RPBE has no dispersion term, so can put a state that dispersion binds, as it does a large adsorbed molecule, far too high.", "search": "Paths were searched with the potential PET-MAD (PET-MAD-S 1.6, learned from r²SCAN without spin), with D3(BJ) added. From 1 choice of reacting atoms it relaxed 95 poses with the bonds half made, tried to climb from 1 of them to saddles, and drove the bonds from 10 other starts, and found 11 paths, repeats included. 2 of the lowest paths were then tried in DFT. The record gives one that runs downhill from the gas if there is one, and otherwise the lowest, preferring those without side reactions. A lower path, or another reaction altogether, may exist.", "zero_point_terms": "They are harmonic, from the vibrations of 9 atoms at and around the reacting bonds, with all the others held. Each is for r²SCAN+rVV10's own states, and needn't suit a method whose value is between others."}, "known_errors": ["This sort of step missed our check against measurements. Against 6 measured barriers to the desorption of H₂ from Si, Ge and diamond, and of HCl and HBr from Ge, with zero-point terms added and the lowest of our mechanisms for each, r²SCAN+rVV10 was off by 0.33 eV on average (15% of their mean size), and too high in 4. On the same structures the error was 0.34 eV (15%) in HSE06-D3(BJ), 0.43 eV (19%) in rev-vdW-DF2, 0.49 eV (21%) in RPBE. Of 8 differences over 0.3 eV between those cases, r²SCAN+rVV10 had the right sign in 8, and was off by 0.63 eV (39%) on average. Most of the references rest on desorption peaks with an assumed prefactor, and are uncertain by about 15%. The largest misses, on diamond, are each for one mechanism. ", "In 94 random steps of this kind, a second search with two to four times the tries found a path more than 0.1 eV lower, or one with no barrier, in 6, where barriers averaged 1.0 eV. Six slower ones hadn't ended, and neither search can find a mechanism that wasn't among its routes.", "On our structures, mostly of non-metals, VASP's single points repeated 133 of r²SCAN+rVV10's barriers to 0.008 eV on average (1% of their mean size), and 159 reaction energies to 0.012 eV (1%). A finer k-mesh moved such values by under 0.01 eV on average (under 1%), and by 0.17 eV at most.", "Energies are electronic ones, extrapolated to no smearing, with no zero-point, thermal or entropy terms and no spin–orbit coupling. They hold for this slab and coverage, and the slab's size wasn't varied for this case."], "reacting_bonds": {"site_and_mechanism": "the two groups join and leave", "bonds_to_form": ["Cl146–H145"], "bonds_to_break": ["Ge15–H145"], "bonds_free_to_break_or_stay": ["Si11–Cl146"]}, "outcome": "No saddle was found. The atoms were dragged into the product's bonding, and fell out of it when they were let go. So as far as it was followed, the step needs only the rise to the products apart. The rest of the way to the gas wasn't calculated.", "values": [{"quantity": "rise with no saddle", "definition": "The energy of the products apart less that of the surface before the step. r²SCAN+rVV10 found no saddle on the way. The other methods didn't test for one.", "eV": {"r²SCAN+rVV10": 2.19, "HSE06-D3(BJ)": 2.1, "rev-vdW-DF2": 1.88, "RPBE": 1.51}, "agreement": "The slab's 3 methods with dispersion span 0.31 eV, or 14% of r²SCAN+rVV10's value.", "zero_point_term_to_add_eV": {"r²SCAN+rVV10": -0.07}}, {"quantity": "reaction energy", "definition": "The energy of the products apart less that of the surface before the step. It's negative where the step releases energy. The surface after is the lowest of 3 relaxed forms.", "eV": {"r²SCAN+rVV10": 2.19, "HSE06-D3(BJ)": 2.1, "rev-vdW-DF2": 1.88, "RPBE": 1.51}, "agreement": "The slab's 3 methods with dispersion agree on the sign, and span 0.31 eV, or 14% of r²SCAN+rVV10's value. RPBE, without dispersion, has the same sign as r²SCAN+rVV10.", "zero_point_term_to_add_eV": {"r²SCAN+rVV10": -0.07}}], "notes": ["HSE06-D3(BJ)'s values are less sure, since the program warned of the surface before the step and the surface after the step (dispersion reference change)."], "states": {"about": "All of these are r²SCAN+rVV10's, unless a key names another method. An atom's number is its place in the cell, and a bonded neighbour is any atom within about 1.3 times the sum of the covalent radii, which at a saddle can be a mere contact. Energies count from the surface before the step, with any arriving gas far away. Stiff vibrations are the harmonic ones above 1300 cm⁻¹, of the atoms around the reacting bonds alone. Bader's charges are left out where their basins were doubtful, and on a slab with covalent bonds between like atoms, where their signs can mislead. Löwdin's are on another scale, and are too positive by the electrons that their orbitals miss, as their mean shows. A slab's gap and edges are those of the whole thin slab at its k-points, surface states and underside included, so they aren't the material's own. Those points omit Γ, so they can overstate even the slab's gap, and serve only to compare states. Where a molecule has no bound empty level, its LUMO is a state of its box. The dipole is the whole cell's, and is positive where its positive end is on top.", "in_order": [{"state": "the surface before the step", "is": "a minimum", "energy_eV": 0.0, "lengths_Å": {"Cl146–H145": 3.84, "Ge15–H145": 1.53, "Si11–Cl146": 2.09}, "stiff_vibrations_per_cm": [2092], "bonded_neighbours_Å": {"Si11": "Cl146 2.09, Si27 2.34, Ge23 2.38, Ge12 2.51", "Ge15": "H145 1.53, Si27 2.38, Si31 2.39, Si16 2.42", "H145": "Ge15 1.53", "Cl146": "Si11 2.09"}, "loewdin_charges_e": {"Si11": 0.4, "Ge15": 0.05, "H145": 0.01, "Cl146": -0.25, "mean of all atoms": 0.04}, "gap_eV": {"r²SCAN+rVV10": 0.72, "HSE06-D3(BJ)": 1.08}, "band_edges_from_the_vacuum_eV": {"r²SCAN+rVV10": {"highest_filled": -5.4, "lowest_empty": -4.67}, "HSE06-D3(BJ)": {"highest_filled": -5.54, "lowest_empty": -4.46}}, "dipole_e_Å": -0.33}, {"state": "the path's start", "is": "a minimum", "energy_eV": 0.0, "lengths_Å": {"Cl146–H145": 3.84, "Ge15–H145": 1.53, "Si11–Cl146": 2.09}}, {"state": "the path's end", "is": "no minimum, but the point to which the atoms were dragged", "energy_eV": 2.03, "lengths_Å": {"Cl146–H145": 1.28, "Ge15–H145": 3.42, "Si11–Cl146": 4.11}}, {"state": "the surface after the step", "is": "a minimum", "bonded_neighbours_Å": {"Si11": "Si27 2.31, Ge23 2.35, Ge12 2.43", "Ge15": "Si16 2.44, Si27 2.46, Si31 2.47"}, "loewdin_charges_e": {"Si11": 0.28, "Ge15": -0.16, "mean of all atoms": 0.04}, "gap_eV": {"r²SCAN+rVV10": 0.71, "HSE06-D3(BJ)": 1.09}, "band_edges_from_the_vacuum_eV": {"r²SCAN+rVV10": {"highest_filled": -5.33, "lowest_empty": -4.61}, "HSE06-D3(BJ)": {"highest_filled": -5.47, "lowest_empty": -4.38}}, "dipole_e_Å": -0.23}, {"state": "the leaving gas", "is": "a molecule of HCl", "lengths_Å": {"Cl146–H145": 1.28}, "stiff_vibrations_per_cm": [2972], "bonded_neighbours_Å": {"H145": "Cl146 1.28", "Cl146": "H145 1.28"}, "loewdin_charges_e": {"H145": 0.28, "Cl146": -0.19, "mean of all atoms": 0.05}, "homo_lumo_gap_eV": {"r²SCAN+rVV10": 7.77, "HSE06-D3(BJ)": 8.29}}]}, "structures": {"about": "Positions in Å of the reacting groups and the atoms that hold them, with the vacuum along +z. The slab is periodic in its plane, so two bonded atoms may be printed a cell apart. The minima and saddles are r²SCAN+rVV10's.", "the path's start": "Si11 8.48 7.72 15.19; Ge12 10.96 7.68 15.56; Ge15 8.38 11.53 15.14; Si16 10.76 11.50 14.68; Ge23 7.82 5.75 14.03; Si27 7.81 9.56 13.93; Si31 7.77 13.45 13.87; H145 8.05 11.58 16.63; Cl146 7.54 7.80 17.05", "the surface after the step": "Si11 8.71 7.73 14.71; Ge12 10.99 7.69 15.54; Ge15 8.27 11.54 15.56; Si16 10.56 11.51 14.70; Ge23 7.77 5.69 14.03; Si27 7.82 9.73 13.96; Si31 7.80 13.34 13.93"}, "run_times": ["relaxations with the learned potential PET-MAD and D3(BJ) (146 atoms): 114 s on 8 vCPUs (Intel Xeon).", "r²SCAN+rVV10 relaxation in our DFT code, with the learned potential PET-MAD choosing the steps, 8 runs (144 to 148 atoms): 80 to 674 s each on 16 vCPUs (AMD EPYC, Intel Xeon).", "r²SCAN+rVV10 single point in our DFT code, with a search for lower electronic states, 10 runs (144 to 146 atoms): 190 to 521 s each on 16 vCPUs (AMD EPYC, Intel Xeon).", "search for the step's paths with the learned potential PET-MAD and D3(BJ) (146 atoms): 899 s on 16 vCPUs (AMD EPYC).", "r²SCAN+rVV10 search for saddles and their ends in our DFT code, with the learned potential PET-MAD choosing the steps (146 atoms): 10,400 s on 16 vCPUs (AMD EPYC).", "r²SCAN+rVV10 relaxation of a molecule in our DFT code, with the learned potential PET-MAD choosing the steps (2 atoms): 25 s on 8 vCPUs (AMD EPYC).", "r²SCAN+rVV10 single point of a molecule in our DFT code, with a search for lower electronic states (2 atoms): 24 s on 8 vCPUs (AMD EPYC).", "rev-vdW-DF2 single point of a molecule in our DFT code, with a search for lower electronic states (2 atoms): 20 s on 8 vCPUs (AMD EPYC).", "RPBE single point of a molecule in our DFT code, with a search for lower electronic states (2 atoms): 11 s on 8 vCPUs (AMD EPYC).", "HSE06-D3(BJ) single point of a molecule in our DFT code, with a search for lower electronic states (2 atoms): 20 s on 8 vCPUs (AMD EPYC).", "rev-vdW-DF2 single point in our DFT code, with a search for lower electronic states, 2 runs (144 to 146 atoms): 113 to 126 s each on 16 vCPUs (AMD EPYC).", "RPBE single point in our DFT code, with a search for lower electronic states, 2 runs (144 to 146 atoms): 98 to 103 s each on 16 vCPUs (AMD EPYC).", "HSE06-D3(BJ) single point in our DFT code, with a search for lower electronic states, 2 runs (144 to 146 atoms): 29 s each on one H200.", "r²SCAN+rVV10 force constants by finite differences in our DFT code, 2 runs (144 to 146 atoms): 710 to 1,201 s each on 16 vCPUs (AMD EPYC).", "r²SCAN+rVV10 force constants by finite differences in our DFT code (2 atoms): 40 s on 8 vCPUs (AMD EPYC)."]}